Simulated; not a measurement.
{"step": "Si–H + H on an anion → bare Si + H₂, in a cell of charge +1", "site": "a dangling bond on Si, backed by three Si (a centre of the Pb family)", "place": "0.9 Å into the Si from interface 1, Si(001) under Si₄O₅N₂", "stack": "Si₄O₅N₂ on Si(001)", "series": ["H that takes the H off one passivated site (at H119, a dangling bond on Si, backed by three Si (a centre of the Pb family)) in a stack of Si₄O₅N₂ on Si(001), by that H", "the step X–H + H on an anion → bare X + H₂, in a cell of charge +1 (X is the site's own atom), at the dangling bonds in a stack of Si₄O₅N₂ on Si(001)"], "model": "The clean cell has 236 atoms and is 11.5 × 11.5 Å in the plane. It repeats 18 Å of Si and 11 Å of amorphous Si₄O₅N₂, with no vacuum. In the plane the Si has r²SCAN's lattice constant (a = 5.444 Å). The film is one small, fully bonded network of about 2.4 g/cm³, which stands in for the glass. The channel's atoms with one, two and three bonds to O or N number 4, 4 and 1 at interface 1, and 4, 5 and 3 at interface 2. The cell is one of 48 networks that were annealed by switching bonds under a model of springs, with six H atoms on chosen sorts of site. The learned potential PET-MAD relaxed the lowest, and r²SCAN chose among eight for a low energy, a clean gap, a small field in the channel and a usual density. The cell was aged until 47 anneals and pushes with PET-MAD proposed nothing that r²SCAN put 0.01 eV lower. r²SCAN then relaxed its atoms and its period. A real interface has many local structures, and this is only one.", "method": "Plane-wave PAW DFT in our DFT code, with waves that fade out about a cutoff of 510 eV and end at 561, the one k-point (¼, ¼, ¼) and 0.01 eV of Gaussian smearing. A model of springs sketched routes for this step, with its possible partners and the sides from which they meet. A learned potential followed those, and proposed 4 routes. The meta-GGA r²SCAN took a single point at each one's top, and relaxed the ends of each, with all atoms free in a fixed lattice. It ran a climbing-image nudged elastic band of five inner images on 2 of them, and the one with about the lowest top is given, with a preference for the named bonds and for low ends. The screened hybrid HSE06 then relaxed that route's ends and band again. The values in the double range-separated hybrid HISS are single points on HSE06's structures. A charge's periodic images are removed by this study's own solution of Komsa and Pasquarello's model for layered dielectrics. A band edge is the bulk's in the same functional, lined up by the potential in its layer. Every functional's start, top and end were solved with a search for lower electronic states. This is one step at one site of one model, and another mechanism can be lower. The energies have no vibrations, tunnelling or temperature.", "known_errors": "Against 10 measured activation energies of H₂'s reaction with dangling bonds and of the H's loss, with zero-point terms, HSE06 was 0.35 eV off on average (16% of their size). That missed our marks, but beat predicting no change between like cases. The others' mean misses were: HISS 0.36 eV (17%), r²SCAN 0.39 eV (18%). At the Si and Ge of a channel, its barriers counted from H₂ in the gas were on average 0.33 eV too low (21%), and its energies to free an H atom 0.48 eV too high (18%). Some of the measured barriers count from H₂ dissolved in the oxide, which could move that first error by 0.1 eV (6%) either way. Those are all in Si, SiGe, SiC or SiO₂, and no other material's, passivant's or step's energy was checked. In 162 cases drawn at random, a wider search from another seed found a top over 0.1 eV lower in r²SCAN for 11, by up to 1.05 eV (65% of its barrier). In 124 cases, VASP's r²SCAN barrier on the same structures differed by 0.01 eV on average (0.9%). A site alone was relaxed once from the clean stack's structure, with no search for lower forms. ", "notes": ["In HSE06 and r²SCAN the end's H₂ is stretched, so it is bound to the site and not free."], "conventions": "The reaction energy is the end's less the start's. Each is this route's own local minimum, with the reactants or the products side by side, and their lowest form can lie well under it. Atoms keep their numbers in the clean stack, but for added ones and the site's own H, which follow those, and z runs across the layers. Each near atom is given in one periodic image, so a bond may cross the cell's edge. An IAO charge is an atom's charge in our DFT code's intrinsic atomic orbitals. This thin cell's gap is wider than the bulk's, so it can hold a carrier on atoms that it would leave in a thick layer.", "bonds_in_HSE06": {"broken": ["Si112–H237", "N134–H238"], "formed": ["Si112–H238", "H237–H238"]}, "barrier_eV": {"HSE06": 1.09, "HISS": 1.21, "r²SCAN": 0.99}, "reverse_barrier_eV": {"HSE06": 0.25, "HISS": 0.29, "r²SCAN": 0.24}, "reaction_energy_eV": {"HSE06": 0.84, "HISS": 0.92, "r²SCAN": 0.75}, "eV over the neutral dangling bond alone, H₂ in the gas and a hole at the valence edge of Si": {"start": {"HSE06": -0.6, "HISS": -0.83, "r²SCAN": -0.2}, "top": {"HSE06": 0.49, "HISS": 0.38, "r²SCAN": 0.8}, "end": {"HSE06": 0.23, "HISS": 0.09, "r²SCAN": 0.55}}, "agreement_of_the_functionals": {"spread_of_the_barrier": "0.22 eV, or 20% of HSE06's barrier", "all_give_the_reaction_energy_one_sign": true}, "paths": {"HSE06": {"distance_along_it_angstrom": [0.0, 0.39, 0.76, 1.18, 1.65, 2.03, 2.42], "uncorrected_energy_eV": [0.0, 0.05, 0.4, 1.11, 0.94, 0.87, 0.87], "lengths_angstrom": {"Si112–H237": [1.51, 1.51, 1.55, 1.69, 1.81, 1.83, 1.82], "Si112–H238": [2.57, 2.48, 2.22, 1.98, 1.83, 1.8, 1.8], "N134–H238": [1.03, 1.03, 1.11, 1.61, 2.09, 2.37, 2.62], "H237–H238": [1.83, 1.66, 1.31, 0.91, 0.81, 0.8, 0.81]}}, "r²SCAN": {"distance_along_it_angstrom": [0.0, 0.38, 0.77, 1.22, 1.59, 2.1, 2.49], "uncorrected_energy_eV": [0.0, 0.04, 0.33, 1.01, 0.89, 0.79, 0.78], "lengths_angstrom": {"Si112–H237": [1.51, 1.51, 1.55, 1.69, 1.79, 1.83, 1.84], "Si112–H238": [2.58, 2.51, 2.25, 2.0, 1.86, 1.81, 1.8], "N134–H238": [1.03, 1.03, 1.11, 1.62, 2.02, 2.4, 2.63], "H237–H238": [1.83, 1.69, 1.34, 0.9, 0.81, 0.8, 0.81]}}}, "hydrogen's_vibrations_in_r²SCAN": {"moving_atoms_with_all_others_held": ["H237", "H238"], "harmonic_modes_per_cm": {"start": [600, 793, 1048, 1163, 2039, 3169], "top": ["529i", 492, 946, 1035, 1427, 2166], "end": [235, 418, 542, 753, 984, 3398]}, "zero_point_energy_to_add_eV": {"barrier": {"H": -0.17, "D": -0.12}, "reverse_barrier": {"H": -0.016, "D": -0.012}, "reaction_energy": {"H": -0.154, "D": -0.109}}}, "rates": {"about": "Estimates as (kT/h) exp(−barrier/kT), with any zero-point term above, and with no entropy or tunnelling. They are for atoms that already lie as at that end, so the supply of a reactant isn't in them. A barrier under 0.15 eV has none, nor has a path with no top between its ends, or an end that is held or that lies over a dip. The isotope ratio is from the harmonic partition functions of the modes above. An error of 0.1 eV is a factor of 18 at 125 °C, and of 6 at 400 °C.", "forward at 125 °C": {"log10_per_second": {"HSE06": 1.3, "HISS": -0.2, "r²SCAN": 2.5}, "spread_in_decades": 2.7, "rate_over_that_with_D_for_every_moving_H": 4.3}, "forward at 400 °C": {"log10_per_second": {"HSE06": 6.3, "HISS": 5.4, "r²SCAN": 7.0}, "spread_in_decades": 1.6, "rate_over_that_with_D_for_every_moving_H": 2.5}, "reverse at 125 °C": {"log10_per_second": {"HSE06": 10.0, "HISS": 9.5, "r²SCAN": 10.1}, "spread_in_decades": 0.6, "rate_over_that_with_D_for_every_moving_H": 1.7}, "reverse at 400 °C": {"log10_per_second": {"HSE06": 11.4, "HISS": 11.1, "r²SCAN": 11.5}, "spread_in_decades": 0.4, "rate_over_that_with_D_for_every_moving_H": 1.7}}, "electrons_in_HSE06": {"gap of Si, eV": 1.13, "start": {"iao_charges": {"H237": -0.12, "H238": 0.33, "Si112": 0.01, "N134": -0.93}}, "top": {"iao_charges": {"H237": -0.03, "H238": 0.21, "Si112": 0.13, "N134": -1.05}}, "end": {"iao_charges": {"H237": 0.11, "H238": 0.1, "Si112": 0.14, "N134": -1.11}, "localised orbitals over the valence edge of Si": [{"eV": 1.22, "spin": "both", "filling": 0.0, "largest_shares": {"Si112": 0.2, "H237": 0.04, "H238": 0.04, "Si104": 0.04}}]}}, "ends_in_HSE06": {"start": [{"atom": "H237", "bonds_angstrom": {"Si112": 1.51}}, {"atom": "H238", "bonds_angstrom": {"N134": 1.029}}, {"atom": "Si112", "bonds_angstrom": {"H237": 1.51, "Si103": 2.314, "Si104": 2.333, "Si118": 2.34}, "bond_angles_degrees": [93.5, 98.6, 100.8, 115.4, 118.3, 121.0]}, {"atom": "N134", "bonds_angstrom": {"H238": 1.029, "Si157": 1.815, "Si180": 1.914, "Si118": 2.07}, "bond_angles_degrees": [90.8, 93.5, 98.9, 109.4, 121.5, 127.3]}], "end": [{"atom": "H237", "bonds_angstrom": {"H238": 0.806}}, {"atom": "H238", "bonds_angstrom": {"H237": 0.806, "Si112": 1.799}, "bond_angles_degrees": [78.9]}, {"atom": "Si112", "bonds_angstrom": {"H238": 1.799, "Si103": 2.336, "Si104": 2.356, "Si118": 2.417}, "bond_angles_degrees": [77.1, 96.0, 100.5, 116.8, 118.4, 124.7]}, {"atom": "N134", "bonds_angstrom": {"Si157": 1.747, "Si180": 1.799, "Si118": 1.801}, "bond_angles_degrees": [112.4, 122.5, 124.4]}]}, "near_atoms_in_HSE06_angstrom": {"start": {"H238": [-0.35, 0.26, 0.54], "H237": [0.5, 0.07, -1.07], "N134": [-0.27, 0.05, 1.54], "Si112": [0.52, -1.43, -1.19], "Si118": [0.64, -1.76, 1.12], "O222": [0.79, 2.23, 0.42], "Si180": [0.75, 1.63, 1.91], "O213": [-2.62, -0.46, 0.42], "Si157": [-2.03, -0.23, 1.91], "Si109": [0.49, 2.85, -1.1], "N139": [2.31, -1.69, 1.49], "Si103": [-1.46, -1.8, -2.34], "Si100": [-1.51, 2.06, -2.28], "N132": [2.21, 0.95, 2.47], "Si104": [2.53, -1.67, -2.35], "N129": [-0.04, -3.16, 1.9], "O185": [-2.03, -1.53, 2.83], "O202": [-2.69, 0.92, 2.81], "O191": [0.1, 2.79, 2.88], "Si93": [-1.42, 0.16, -3.69], "Si105": [2.39, 2.25, -2.4], "Si97": [2.44, 0.25, -3.7], "H148": [1.62, -1.04, 3.96]}, "top, those over 0.1 Å from the start": {"H238": [0.0, 0.0, 0.0], "H237": [0.19, 0.07, -0.89], "N134": [-0.18, -0.06, 1.59], "Si112": [0.45, -1.59, -1.09], "Si118": [0.63, -1.72, 1.27], "Si180": [0.72, 1.51, 1.89], "Si157": [-1.93, -0.25, 1.86]}, "end, those over 0.1 Å from the start": {"H238": [0.5, 0.11, -0.71], "H237": [0.09, 0.1, -1.41], "N134": [-0.19, -0.09, 1.81], "Si112": [0.49, -1.65, -1.1], "Si118": [0.61, -1.63, 1.32], "O222": [0.74, 2.06, 0.39], "Si180": [0.69, 1.47, 1.91], "Si157": [-1.93, -0.25, 1.93], "O185": [-2.18, -1.58, 2.79]}}, "other_routes_in_r²SCAN": ["Its top lies 0.01 eV under the given one's."], "run_times": ["r²SCAN relaxation in our DFT code (236 atoms): 60 s on 16 vCPUs (AMD EPYC).", "r²SCAN single point with a search for lower states in our DFT code, 5 runs (235 to 237 atoms): 93 to 202 s each on 16 vCPUs (AMD EPYC, Intel Xeon).", "sketches of the reaction's routes from a model of springs: 10 s on 2 vCPUs (AMD EPYC).", "searches for saddles and their ends with a learned potential, and not DFT (237 atoms): 42 s on one shared H100.", "r²SCAN single point in our DFT code, 4 runs (237 atoms): 28 to 37 s each on 16 vCPUs (AMD EPYC, Intel Xeon).", "r²SCAN relaxation of a reaction's end in our DFT code, 9 runs (235 to 237 atoms): 52 to 148 s each on 16 vCPUs (AMD EPYC, Intel Xeon).", "r²SCAN elastic band in our DFT code, 2 runs (237 atoms): 541 to 741 s each on 16 vCPUs (Intel Xeon).", "HSE06 relaxation in our DFT code (236 atoms): 245 s on 16 vCPUs (AMD EPYC).", "HSE06 single point with a search for lower states in our DFT code, 5 runs (235 to 237 atoms): 27 to 34 s each on one H200.", "HSE06 relaxation of a reaction's end in our DFT code, 3 runs (235 to 237 atoms): 13 to 18 s each on one H200.", "HSE06 elastic band in our DFT code (237 atoms): 75 s on one H200.", "HISS single point with a search for lower states in our DFT code, 5 runs (235 to 237 atoms): 42 to 82 s each on one H200.", "r²SCAN displacements of hydrogen in our DFT code, 3 runs (237 atoms): 308 to 335 s each on 16 vCPUs (AMD EPYC, Intel Xeon)."]}